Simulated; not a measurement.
{"formula": "BaNiIrAs2", "space_group": "I-4m2", "property": "magnetic moments under pressure", "method": {"name": "r²SCAN, from cells of slightly less and more volume with the shape and atoms relaxed, at 0 K", "program": "dft", "known_error": "In our tests of r²SCAN on three strongly magnetic metals, the net moment's fall with pressure was within 12% of the measured one in two of them, but three times too small in YFe₂, and in 29 crystals whose d ln m/d ln V was 1 or more, another meta-GGA found no magnetic order in half, and typically differed by a factor of two in the rest."}, "notes": ["The values leave out spin–orbit coupling.", "The remaining notes are on the crystal's structure and ground state.", "r²SCAN can give a metal moments that are too large, or that the real one lacks, and can choose the wrong order."], "caution": "The crystal's structure or ground state is in some doubt; see the notes after the results.", "values": {"log_moment_slope_with_log_volume": 2.29, "hydrostatic_bulk_modulus_GPa": 78.9}, "structure": {"cell": {"a": 4.009, "c": 12.96}, "sites": [["Ba", "2a", 0, 0, 0], ["Ni", "2c", 0, 0.5, 0.25], ["Ir", "2d", 0, 0.5, 0.75], ["As", "4e", 0, 0, 0.3543]], "relaxed_in": "r²SCAN", "starting_structure": "a calculated one from the Alexandria database"}, "ground_state": {"method": "r²SCAN", "program": "dft", "energy_above_hull_meV_per_atom": 43, "magnetic_order": "antiferromagnetic", "kind_of_order_is_decided_in_this_method": false}, "notes_on_the_results": {"notes": ["With 2% less and more volume (steps of 0.02 in ln V), and the shape and atoms relaxed, in the same magnetic order, the pressure changes by +1.66 and −1.50 GPa, which is a bulk modulus of 78.9 GPa. Each 1% of volume changes a by 0.31% and c by 0.38%.", "The integral of the spin density's size, which is 0.20 μB per atom, changes by −4.60% when squeezed and by +4.56% when stretched, so d ln m/d ln V is 2.29.", "The remaining notes are on the crystal's structure and ground state.", "The magnetic order is undecided, since the lowest states are too close to rank with confidence."]}, "run_times": {"this_property": ["r²SCAN relaxation in a fixed cell, 7 runs (10 atoms, 432 k-points, spin-polarised): from 18 s (1 step) to 34 s (3 steps) on 16 vCPUs (Intel Xeon), summing to 3.2 min."]}}